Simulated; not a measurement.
{"formula": "Ta4NiSi", "space_group": "I422", "property": "optical response and colour of a metal", "method": {"name": "r²SCAN", "program": "dft", "known_error": "In our tests on 21 metals, its reflectance near 633 nm missed the measured one by 4 percentage points in the median, but by 19 to 28 in copper, TiN and AuAl₂, and in an earlier test by 38 in VN."}, "notes": ["The spectrum is that of independent particles, without local fields or spin–orbit coupling. The free electrons' damping isn't calculated, but taken as 0.1 eV. The transitions between bands are smeared by 0.1 eV, and their lifetimes, which would smooth peaks and dips, are left out.", "A reflectance is a flat surface's at normal incidence, and the colour is that of its mirror reflection in daylight. They and ε are means over polarisations. The film is free-standing and has that mean ε, and the sunlight is AM1.5G. The sphere is far smaller than the wavelength, and a value for a range is a mean over photon energy.", "The lowest plasmon is taken as the first energy at which ε₁ rises through zero with an ε₂ under 2, or under 5 if that zero is sharp. The strongest peak of energy loss can lie far higher. Over 8 eV ε₁ often grazes zero, so the plasmon can be many eV wide, and another zero could have counted. Its energy hasn't been tested against measurement."], "values": {"unscreened_plasma_energy_of_free_electrons_eV": 2.04, "least_unscreened_plasma_energy_over_polarisations_eV": 1.87, "polarisation_of_plasmon_and_onset": "along c", "lowest_plasmon_eV": 21.0, "interband_onset_eV": null, "reflectance_percent": {"450 nm": 50, "550 nm": 48, "633 nm": 51, "650 nm": 52}, "permittivity_at_633_nm": {"ε1": 2.6, "ε2": 19}, "interband_ε2": {"0.5 eV": 65, "0.75 eV": 61, "1 eV": 42, "1.25 eV": 38, "1.5 eV": 28, "2 eV": 18, "3 eV": 17, "5 eV": 10}, "colour_CIELAB": {"L*": 75, "a*": 2, "b*": -1, "C*": 2}, "sunlight_absorbed_by_an_opaque_piece_percent": 44, "daylight_through_a_10_nm_film_percent": 24, "width_of_hyperbolic_range_eV": 0.0, "absorption_of_a_small_sphere_in_water_um2_per_um3": {"400 to 700 nm": 12, "700 to 1350 nm": 4.5}, "mean_interband_ε2_from_800_to_2500_nm": 46}, "structure": {"cell": {"a": 6.185, "c": 4.947}, "sites": [["Ta", "8j", 0.1589, 0.6589, 0.25], ["Ni", "2a", 0, 0, 0], ["Si", "2b", 0, 0, 0.5]], "relaxed_in": "r²SCAN", "starting_structure": "a calculated one from the Open Quantum Materials Database"}, "ground_state": {"method": "r²SCAN", "program": "dft", "energy_above_hull_meV_per_atom": 0, "magnetic_order": "none"}, "notes_on_the_results": {"notes": ["The free electrons' plasma energy is 2.04 eV (1.9 across c and 2.3 along c). The plasmon is given for light polarised along c, where the crystal conducts best. That polarisation's ε₁ first rises through zero at 0.20 eV, but with an ε₂ of 172 that is too damped to count as a plasmon. The lowest zero that is sharp, or has little loss, is the plasmon at 21.00 eV.", "For light polarised along c, the ε₂ of the transitions between bands is already over 1 at 0.3 eV, the lowest energy that is looked at, so no onset is given. A clear window, in which it stays under 1 just above the plasmon, is looked for only where the plasmon lies under 5 eV.", "At 633 nm, by axis, ε is 4.8 + 19i across c and −1.9 + 19i along c. Depending on the polarisation, it reflects 49% across c and 55% along c, a contrast of 5 points by the unrounded values.", "The absorption of a small sphere of it in water has no strong, clear peak between 0.5 and 5 eV, but rises to 45 μm² per μm³ by 5 eV. The sphere's plasmon needs ε₁ near −3.5 and a small ε₂.", "From 1.22 eV to 2.07 eV, ε₁ is negative for one polarisation and positive for another, and that is the widest of several such stretches. But to count as hyperbolic it has to be larger in size than ε₂ in both, and no such range is 0.05 eV wide. Within that stretch it comes nearest at 1.77 eV, where ε is 3.0 + 22i across c and −3.2 + 23i along c."]}, "run_times": {"this_property": ["r²SCAN single point with independent-particle optics (6 atoms, 9×9×9 k-mesh, 55 empty bands, k·p interpolation between the k-points): 5.8 min on 4 vCPUs (AMD EPYC)."]}}